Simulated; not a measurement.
{"formula": "LaCo2P2", "space_group": "P4/nmm", "property": "relaxed structure and formation energy", "method": {"name": "r²SCAN", "program": "dft", "known_error": "On magnetic metals in our tests, it missed measured formation enthalpies by 0.08 eV per atom and volumes by 2% on average. Its competing phases and elements may have used any of our builds. Put on one zero, their energies agreed within 0.13 meV per atom in nine of ten, but about one magnetic run in fifty ended in another state."}, "notes": ["A learned potential took the relaxation's first steps, and DFT finished it. No distortion of lower symmetry was looked for, except any that an order of spins or orbitals brings, so the crystal may be unstable against one.", "The hull is built from a list of measured and predicted phases of these elements, in the same method. Most of those were relaxed by a learned potential and then loosely by DFT, which in a few left the potential's cell as it was.", "In our tests the cohesive energies of 22 transition metals missed by 0.4 eV per atom on average, and a compound carries its elements' errors in proportion.", "The states at the Fermi level are averaged over about 0.1 eV.", "A label such as Co1 counts that element's sites, in the structure's order.", "The formation energy is relative to double hcp La, ferromagnetic fcc Co (lower in r²SCAN than its usual form) and black P (measured enthalpies usually start from red P or else from white P, which lies higher).", "r²SCAN puts the magnetic metals Cr, Fe and Co too low in energy beside many of their compounds, so one that has been made can seem unstable, most of all where that element is among its competing phases. In our tests, the formation energies of CoSb, Co₂P, Zr₂Co, HfCo₂, FeGe, FeSi and Cr₃Si lay about 0.1 to 0.2 eV per atom above measured ones, but those of Pt's alloys with Cr or Fe (CrPt₃, FePt, FePt₃ and Fe₃Pt) lay about as far below.", "r²SCAN can give a metal moments that are too large, or that the real one lacks, and can choose the wrong order."], "caution": "Some of these results are doubtful; see the notes after them.", "structure": {"origin_choice": 2, "cell": {"a": 4.042, "c": 9.222}, "sites": [["La", "2c", 0.25, 0.25, 0.2551], ["Co", "2a", 0.75, 0.25, 0], ["Co", "2c", 0.25, 0.25, 0.608], ["P", "2b", 0.75, 0.25, 0.5], ["P", "2c", 0.25, 0.25, 0.8742]], "relaxed_in": "r²SCAN", "before_relaxation": {"source": "a calculated one from the Alexandria database", "space_group": "P4/nmm", "origin_choice": 2, "cell": {"a": 4.044, "c": 9.25}, "sites": [["La", "2c", 0.25, 0.25, 0.2554], ["Co", "2a", 0.75, 0.25, 0], ["Co", "2c", 0.25, 0.25, 0.6102], ["P", "2b", 0.75, 0.25, 0.5], ["P", "2c", 0.25, 0.25, 0.8716]]}}, "values": {"formation_energy_eV_per_atom": -0.938, "energy_above_hull_meV_per_atom": 72, "cohesive_energy_eV_per_atom": 4.97, "band_gap_eV": 0.0, "states_at_fermi_level_per_eV_per_atom": 0.49, "unenhanced_sommerfeld_coefficient_mJ_per_K2_per_mol_of_atoms": 1.16, "density_g_per_cm3": 7.03, "volume_Å3_per_atom": 15.07, "magnetic_order": "ferromagnetic", "kind_of_order_is_decided_in_this_method": false, "net_moment_μB_per_formula_unit": 0.86, "dimensions_of_bonding": 3, "is_polar": false, "nearest_neighbours_Å": {"Co–P": 2.25, "La–P": 3.03}, "neighbours": {"La": "8 P (4 at 3.03 and 4 at 3.10 Å) and 9 Co (4 at 3.10, 4 at 3.12 and 1 at 3.25 Å) [1 more P at 3.51 Å]", "Co1": "4 P at 2.33 Å, 4 Co at 2.86 Å and 4 La at 3.10 Å [CoP₄ tetrahedron, angles 104 to 120°]", "Co2": "5 P (4 at 2.25 and 1 at 2.45 Å) and 5 La (4 at 3.12 and 1 at 3.25 Å) [distorted CoP₅ square pyramid]", "P1": "4 Co at 2.25 Å and 4 La at 3.03 Å", "P2": "5 Co (4 at 2.33 and 1 at 2.45 Å) and 4 La at 3.10 Å"}, "lowest_mixture_of_other_formulas": [{"formula": "Co2P", "space_group": "Fm-3m", "share_of_atoms": 0.6, "formation_energy_eV_per_atom": -0.455, "structure_is_by_analogy": true}, {"formula": "LaP", "space_group": "Fm-3m", "share_of_atoms": 0.4, "formation_energy_eV_per_atom": -1.823, "structure_is_from": "the Materials Project"}], "energy_above_that_mixture_meV_per_atom": 64}, "measured": ["Measured on LaCo2P2 (I4/mmm): Sommerfeld coefficient 3.8 mJ/(K²·mol of atoms) (single crystal, C/T vs T^2 plot).", "Measured on LaCo2P2 (I4/mmm): band gap 0 eV (a metal, no gap).", "Measured on LaCo2P2 (I4/mmm): saturation moment per atom 0.16 μB."], "notes_on_the_results": {"notes": ["Through its 8 P, La shares faces with 4 La and 5 Co, edges with 4 La and 4 Co, and corners with 4 La and 12 Co. Through its 4 P, Co1 shares edges with 4 La and 4 Co, and corners with 8 La and 8 Co (Co–P–Co 120°). Through its 5 P, Co2 shares faces with 5 La, edges with 4 Co, and corners with 4 La and 8 Co (Co–P–Co 120 to 128°).", "The crystal lies 72 meV per atom above another structure of this formula, one from the Materials Project in space group I4/mmm. That structure has a formation energy of −1.010 eV per atom and 16.0 Å³ per atom, and is listed with 5 atoms in its primitive cell. On its own mesh of k-points, that structure's gap is zero in r²SCAN (a full calculation may find another magnetic order, and a gap that differs by about 1 eV). The Materials Project or the COD lists a sample in that space group.", "The Co₂P in the mixture lies 50 meV per atom below a measured form, which is in space group Pnma (COD 9009202).", "The relaxed crystal is itself among the listed phases, one built by analogy with a form of LaRh₂P₂.", "The magnetic order is undecided, since the lowest states are too close to rank with confidence."]}, "run_times": {"relaxation_and_ground_state": ["The learned potential PET-OMat, first guess at the structure, which DFT may not use (10 atoms): 9 s on 4 vCPUs (AMD EPYC).", "r²SCAN single point, 9 runs (10 atoms): from 8 s (294 k-points, light settings) to 28 s (576 k-points, spin-polarised) on 4 vCPUs (AMD EPYC), summing to 2.6 min.", "r²SCAN single point, 11 runs (spin-polarised): from 14 s (20 atoms, 147 k-points, light settings) to 52 s (40 atoms, 96 k-points, light settings) on 16 vCPUs (AMD EPYC), summing to 4.9 min.", "r²SCAN relaxation, 3 runs (spin-polarised): from 16 s (10 atoms, 256 k-points, 5 steps) to 45 s (20 atoms, 128 k-points, 6 steps) on 16 vCPUs (AMD EPYC), summing to 94 s.", "r²SCAN single point with band energies (10 atoms, 576 k-points, bands at 148 k-points, spin-polarised): 18 s on 16 vCPUs (AMD EPYC).", "Together these used 2.0 vCPU-hours."]}}